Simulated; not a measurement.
{"formula": "C23H40N2O5", "space_group": "P1", "property": "electric field gradients and quadrupole couplings", "method": {"name": "r²SCAN+rVV10", "program": "dft", "known_error": "In our tests on 74 crystals, 83 quadrupole couplings of various elements lay typically 10% from the measured ones, and within 25% four times in five, though small ones can be far off."}, "notes": ["The gradients are for atoms at rest. Vzz is the tensor's principal value of largest size. A coupling is the size of eQVzz/h, for the isotope's tabulated quadrupole moment Q (Stone, IAEA, INDC(NDS)-0833, 2021). A site's number counts its element's sites in the structure's order.", "Our tests had no ²H, and no ¹⁴N in a molecule. Where water or a CH₃, NH₃ or NH₄ group turns, a measured coupling is an average, and can be far smaller.", "The remaining notes are on the crystal's structure and ground state.", "In a crystal of molecules, the gap in r²SCAN+rVV10 was typically 35 to 45% narrower than by G₀W₀ in our tests."], "caution": "Some of these results are doubtful; see the notes after them.", "structure": {"cell": {"a": 4.979, "b": 9.464, "c": 13.382, "alpha": 73.79, "beta": 86.24, "gamma": 80.28}, "sites": [["C", "1a", 0, 0, 0], ["C", "1a", -0.0032, 0.2609, 0.5389], ["C", "1a", 0.0059, 0.4509, 0.3665], ["C", "1a", 0.0347, 0.9952, 0.8054], ["C", "1a", 0.0322, 0.458, 0.1716], ["C", "1a", 0.1278, 0.3548, 0.4671], ["C", "1a", 0.1273, 0.1651, 0.6358], ["C", "1a", 0.1839, 0.4249, 0.2733], ["C", "1a", 0.2356, 0.4346, 0.0852], ["C", "1a", 0.2975, 0.9294, 0.0188], ["C", "1a", 0.2089, 0.5168, 0.6812], ["C", "1a", 0.3662, 0.8653, 0.5001], ["C", "1a", 0.3551, 0.9803, 0.3042], ["C", "1a", 0.3727, 0.5152, 0.7723], ["C", "1a", 0.5254, 0.9298, 0.4017], ["C", "1a", 0.6566, 0.0565, 0.4156], ["C", "1a", 0.6617, 0.6658, 0.8131], ["C", "1a", 0.7319, 0.6855, 0.3814], ["C", "1a", 0.7581, 0.8108, 0.7759], ["C", "1a", 0.8689, 0.6147, 0.1398], ["C", "1a", 0.9109, 0.1051, 0.0683], ["C", "1a", 0.9255, 0.8514, 0.833], ["C", "1a", 0.9492, 0.0847, 0.886], ["H", "1a", 0.0364, 0.1935, 0.0517], ["H", "1a", 0.002, 0.6972, 0.1358], ["H", "1a", 0.0584, 0.1807, 0.8648], ["H", "1a", 0.1481, 0.648, 0.3711], ["H", "1a", 0.1298, 0.448, 0.0134], ["H", "1a", 0.0549, 0.6165, 0.6611], ["H", "1a", 0.2578, 0.97, 0.8033], ["H", "1a", 0.1976, 0.0731, 0.3102], ["H", "1a", 0.2396, 0.9566, 0.5242], ["H", "1a", 0.2356, 0.79, 0.4891], ["H", "1a", 0.1062, 0.4192, 0.701], ["H", "1a", 0.2836, 0.3087, 0.2928], ["H", "1a", 0.2547, 0.8915, 0.2946], ["H", "1a", 0.3355, 0.3655, 0.4808], ["H", "1a", 0.333, 0.8759, 0.1014], ["H", "1a", 0.3475, 0.4926, 0.2622], ["H", "1a", 0.3584, 0.3237, 0.1067], ["H", "1a", 0.3649, 0.845, 0.977], ["H", "1a", 0.2468, 0.5127, 0.8425], ["H", "1a", 0.3762, 0.5159, 0.0689], ["H", "1a", 0.4285, 0.0152, 0.9934], ["H", "1a", 0.3389, 0.5138, 0.6127], ["H", "1a", 0.5055, 0.8055, 0.5631], ["H", "1a", 0.4822, 1.0187, 0.2355], ["H", "1a", 0.4994, 0.1409, 0.4341], ["H", "1a", 0.5383, 0.4206, 0.7902], ["H", "1a", 0.6991, 0.1585, 0.0547], ["H", "1a", 0.6844, 0.882, 0.7012], ["H", "1a", 0.7317, 0.1294, 0.8757], ["H", "1a", 0.7665, 0.1074, 0.345], ["H", "1a", 0.7024, 0.6317, 0.1947], ["H", "1a", 0.7985, 0.0154, 0.4798], ["H", "1a", 0.7521, 0.1117, 0.6864], ["H", "1a", 0.7819, 0.6356, 0.0633], ["H", "1a", 0.7864, 0.2518, 0.5285], ["H", "1a", 0.8012, 0.4267, 0.3607], ["H", "1a", 0.8738, 0.9115, 0.0216], ["H", "1a", 0.889, 0.3778, 0.1828], ["H", "1a", 0.9305, 0.045, 0.1508], ["H", "1a", 0.9885, 0.7736, 0.9073], ["O", "1a", 0.3723, 0.1547, 0.6534], ["O", "1a", 0.5134, 0.6398, 0.3865], ["O", "1a", 0.4898, 0.6513, 0.7446], ["O", "1a", 0.7632, 0.8215, 0.3867], ["O", "1a", 0.7247, 0.5709, 0.8937], ["N", "1a", 0.9544, 0.088, 0.7029], ["N", "1a", 0.9749, 0.6062, 0.3676]], "relaxed_in": "r²SCAN+rVV10", "starting_structure": "a measured one from the Crystallography Open Database"}, "values": {"sites": {"C1": {"Vzz_1e21_V_per_m2": -0.6, "asymmetry": 0.38}, "C2": {"Vzz_1e21_V_per_m2": 2.12, "asymmetry": 0.78}, "C3": {"Vzz_1e21_V_per_m2": 2.74, "asymmetry": 0.41}, "C4": {"Vzz_1e21_V_per_m2": 2.6, "asymmetry": 0.44}, "C5": {"Vzz_1e21_V_per_m2": 0.33, "asymmetry": 0.9}, "C6": {"Vzz_1e21_V_per_m2": 3.92, "asymmetry": 0.33}, "C7": {"Vzz_1e21_V_per_m2": 3.43, "asymmetry": 0.5}, "C8": {"Vzz_1e21_V_per_m2": 0.72, "asymmetry": 0.51}, "C9": {"Vzz_1e21_V_per_m2": 0.49, "asymmetry": 0.68}, "C10": {"Vzz_1e21_V_per_m2": 0.34, "asymmetry": 0.36}, "C11": {"Vzz_1e21_V_per_m2": 0.67, "asymmetry": 0.22}, "C12": {"Vzz_1e21_V_per_m2": 0.88, "asymmetry": 0.47}, "C13": {"Vzz_1e21_V_per_m2": 0.64, "asymmetry": 0.57}, "C14": {"Vzz_1e21_V_per_m2": 4.84, "asymmetry": 0.09}, "C15": {"Vzz_1e21_V_per_m2": 4.88, "asymmetry": 0.03}, "C16": {"Vzz_1e21_V_per_m2": 0.59, "asymmetry": 0.38}, "C17": {"Vzz_1e21_V_per_m2": -3.38, "asymmetry": 0.9}, "C18": {"Vzz_1e21_V_per_m2": -2.27, "asymmetry": 0.94}, "C19": {"Vzz_1e21_V_per_m2": 2.04, "asymmetry": 0.87}, "C20": {"Vzz_1e21_V_per_m2": 0.46, "asymmetry": 0.74}, "C21": {"Vzz_1e21_V_per_m2": 0.48, "asymmetry": 0.18}, "C22": {"Vzz_1e21_V_per_m2": 3.97, "asymmetry": 0.31}, "C23": {"Vzz_1e21_V_per_m2": 0.93, "asymmetry": 0.29}, "H1": {"Vzz_1e21_V_per_m2": 2.78, "asymmetry": 0.03, "isotope": "2H", "quadrupole_coupling_size_MHz": 0.192, "highest_NQR_line_MHz": 0.146}, "H2": {"Vzz_1e21_V_per_m2": 2.8, "asymmetry": 0.03, "isotope": "2H", "quadrupole_coupling_size_MHz": 0.193, "highest_NQR_line_MHz": 0.146}, "H3": {"Vzz_1e21_V_per_m2": 2.69, "asymmetry": 0.03, "isotope": "2H", "quadrupole_coupling_size_MHz": 0.186, "highest_NQR_line_MHz": 0.141}, "H4": {"Vzz_1e21_V_per_m2": 3.18, "asymmetry": 0.2, "isotope": "2H", "quadrupole_coupling_size_MHz": 0.22, "highest_NQR_line_MHz": 0.176}, "H5": {"Vzz_1e21_V_per_m2": 2.78, "asymmetry": 0.02, "isotope": "2H", "quadrupole_coupling_size_MHz": 0.192, "highest_NQR_line_MHz": 0.145}, "H6": {"Vzz_1e21_V_per_m2": 2.81, "asymmetry": 0.02, "isotope": "2H", "quadrupole_coupling_size_MHz": 0.194, "highest_NQR_line_MHz": 0.147}, "H7": {"Vzz_1e21_V_per_m2": 2.6, "asymmetry": 0.04, "isotope": "2H", "quadrupole_coupling_size_MHz": 0.18, "highest_NQR_line_MHz": 0.137}, "H8": {"Vzz_1e21_V_per_m2": 2.84, "asymmetry": 0.03, "isotope": "2H", "quadrupole_coupling_size_MHz": 0.196, "highest_NQR_line_MHz": 0.149}, "H9": {"Vzz_1e21_V_per_m2": 2.83, "asymmetry": 0.03, "isotope": "2H", "quadrupole_coupling_size_MHz": 0.196, "highest_NQR_line_MHz": 0.148}, "H10": {"Vzz_1e21_V_per_m2": 2.86, "asymmetry": 0.04, "isotope": "2H", "quadrupole_coupling_size_MHz": 0.197, "highest_NQR_line_MHz": 0.15}, "H11": {"Vzz_1e21_V_per_m2": 2.85, "asymmetry": 0.03, "isotope": "2H", "quadrupole_coupling_size_MHz": 0.197, "highest_NQR_line_MHz": 0.149}, "H12": {"Vzz_1e21_V_per_m2": 2.74, "asymmetry": 0.04, "isotope": "2H", "quadrupole_coupling_size_MHz": 0.19, "highest_NQR_line_MHz": 0.144}, "H13": {"Vzz_1e21_V_per_m2": 2.84, "asymmetry": 0.03, "isotope": "2H", "quadrupole_coupling_size_MHz": 0.196, "highest_NQR_line_MHz": 0.149}, "H14": {"Vzz_1e21_V_per_m2": 2.79, "asymmetry": 0.01, "isotope": "2H", "quadrupole_coupling_size_MHz": 0.193, "highest_NQR_line_MHz": 0.145}, "H15": {"Vzz_1e21_V_per_m2": 2.8, "asymmetry": 0.02, "isotope": "2H", "quadrupole_coupling_size_MHz": 0.193, "highest_NQR_line_MHz": 0.146}, "H16": {"Vzz_1e21_V_per_m2": 2.68, "asymmetry": 0.03, "isotope": "2H", "quadrupole_coupling_size_MHz": 0.185, "highest_NQR_line_MHz": 0.14}, "H17": {"Vzz_1e21_V_per_m2": 2.82, "asymmetry": 0.02, "isotope": "2H", "quadrupole_coupling_size_MHz": 0.195, "highest_NQR_line_MHz": 0.147}, "H18": {"Vzz_1e21_V_per_m2": 2.79, "asymmetry": 0.03, "isotope": "2H", "quadrupole_coupling_size_MHz": 0.193, "highest_NQR_line_MHz": 0.146}, "H19": {"Vzz_1e21_V_per_m2": 2.66, "asymmetry": 0.08, "isotope": "2H", "quadrupole_coupling_size_MHz": 0.184, "highest_NQR_line_MHz": 0.142}, "H20": {"Vzz_1e21_V_per_m2": 2.77, "asymmetry": 0.02, "isotope": "2H", "quadrupole_coupling_size_MHz": 0.192, "highest_NQR_line_MHz": 0.145}, "H21": {"Vzz_1e21_V_per_m2": 2.81, "asymmetry": 0.03, "isotope": "2H", "quadrupole_coupling_size_MHz": 0.194, "highest_NQR_line_MHz": 0.147}, "H22": {"Vzz_1e21_V_per_m2": 2.79, "asymmetry": 0.03, "isotope": "2H", "quadrupole_coupling_size_MHz": 0.193, "highest_NQR_line_MHz": 0.146}, "H23": {"Vzz_1e21_V_per_m2": 2.8, "asymmetry": 0.02, "isotope": "2H", "quadrupole_coupling_size_MHz": 0.194, "highest_NQR_line_MHz": 0.146}, "H24": {"Vzz_1e21_V_per_m2": 2.8, "asymmetry": 0.03, "isotope": "2H", "quadrupole_coupling_size_MHz": 0.193, "highest_NQR_line_MHz": 0.146}, "H25": {"Vzz_1e21_V_per_m2": 2.81, "asymmetry": 0.04, "isotope": "2H", "quadrupole_coupling_size_MHz": 0.194, "highest_NQR_line_MHz": 0.147}, "H26": {"Vzz_1e21_V_per_m2": 2.7, "asymmetry": 0.08, "isotope": "2H", "quadrupole_coupling_size_MHz": 0.187, "highest_NQR_line_MHz": 0.144}, "H27": {"Vzz_1e21_V_per_m2": 2.81, "asymmetry": 0.03, "isotope": "2H", "quadrupole_coupling_size_MHz": 0.194, "highest_NQR_line_MHz": 0.147}, "H28": {"Vzz_1e21_V_per_m2": 2.84, "asymmetry": 0.08, "isotope": "2H", "quadrupole_coupling_size_MHz": 0.196, "highest_NQR_line_MHz": 0.151}, "H29": {"Vzz_1e21_V_per_m2": 2.7, "asymmetry": 0.04, "isotope": "2H", "quadrupole_coupling_size_MHz": 0.187, "highest_NQR_line_MHz": 0.142}, "H30": {"Vzz_1e21_V_per_m2": 2.82, "asymmetry": 0.03, "isotope": "2H", "quadrupole_coupling_size_MHz": 0.195, "highest_NQR_line_MHz": 0.148}, "H31": {"Vzz_1e21_V_per_m2": 2.8, "asymmetry": 0.02, "isotope": "2H", "quadrupole_coupling_size_MHz": 0.193, "highest_NQR_line_MHz": 0.146}, "H32": {"Vzz_1e21_V_per_m2": 2.82, "asymmetry": 0.03, "isotope": "2H", "quadrupole_coupling_size_MHz": 0.195, "highest_NQR_line_MHz": 0.148}, "H33": {"Vzz_1e21_V_per_m2": 3.14, "asymmetry": 0.2, "isotope": "2H", "quadrupole_coupling_size_MHz": 0.217, "highest_NQR_line_MHz": 0.174}, "H34": {"Vzz_1e21_V_per_m2": 2.74, "asymmetry": 0.01, "isotope": "2H", "quadrupole_coupling_size_MHz": 0.189, "highest_NQR_line_MHz": 0.143}, "H35": {"Vzz_1e21_V_per_m2": 2.8, "asymmetry": 0.09, "isotope": "2H", "quadrupole_coupling_size_MHz": 0.193, "highest_NQR_line_MHz": 0.149}, "H36": {"Vzz_1e21_V_per_m2": 2.64, "asymmetry": 0.03, "isotope": "2H", "quadrupole_coupling_size_MHz": 0.182, "highest_NQR_line_MHz": 0.138}, "H37": {"Vzz_1e21_V_per_m2": 2.69, "asymmetry": 0.0, "isotope": "2H", "quadrupole_coupling_size_MHz": 0.186, "highest_NQR_line_MHz": 0.139}, "H38": {"Vzz_1e21_V_per_m2": 2.65, "asymmetry": 0.01, "isotope": "2H", "quadrupole_coupling_size_MHz": 0.183, "highest_NQR_line_MHz": 0.138}, "H39": {"Vzz_1e21_V_per_m2": 2.8, "asymmetry": 0.03, "isotope": "2H", "quadrupole_coupling_size_MHz": 0.193, "highest_NQR_line_MHz": 0.146}, "H40": {"Vzz_1e21_V_per_m2": 2.77, "asymmetry": 0.03, "isotope": "2H", "quadrupole_coupling_size_MHz": 0.192, "highest_NQR_line_MHz": 0.145}, "O1": {"Vzz_1e21_V_per_m2": -13.9, "asymmetry": 0.49, "isotope": "17O", "quadrupole_coupling_size_MHz": 8.63, "highest_NQR_line_MHz": 2.48}, "O2": {"Vzz_1e21_V_per_m2": -12.8, "asymmetry": 0.67, "isotope": "17O", "quadrupole_coupling_size_MHz": 7.94, "highest_NQR_line_MHz": 2.22}, "O3": {"Vzz_1e21_V_per_m2": 14.9, "asymmetry": 0.36, "isotope": "17O", "quadrupole_coupling_size_MHz": 9.24, "highest_NQR_line_MHz": 2.71}, "O4": {"Vzz_1e21_V_per_m2": 16.5, "asymmetry": 0.51, "isotope": "17O", "quadrupole_coupling_size_MHz": 10.2, "highest_NQR_line_MHz": 2.93}, "O5": {"Vzz_1e21_V_per_m2": -14.5, "asymmetry": 0.04, "isotope": "17O", "quadrupole_coupling_size_MHz": 8.99, "highest_NQR_line_MHz": 2.7}, "N1": {"Vzz_1e21_V_per_m2": -7.25, "asymmetry": 0.28, "Vzz_axis": "at 87° to the line to its nearest atom, an H", "isotope": "14N", "quadrupole_coupling_size_MHz": 3.58, "highest_NQR_line_MHz": 2.94}, "N2": {"Vzz_1e21_V_per_m2": -8.77, "asymmetry": 0.32, "Vzz_axis": "at 85° to the line to its nearest atom, an H", "isotope": "14N", "quadrupole_coupling_size_MHz": 4.33, "highest_NQR_line_MHz": 3.59}}}, "ground_state": {"method": "r²SCAN+rVV10", "program": "dft", "energy_above_hull_meV_per_atom": 114, "magnetic_order": "none"}, "notes_on_the_results": {"notes": ["By Löwdin's projections, N1's p orbital along the axis of Vzz holds 1.60 electrons, and the two across it 1.24 each on average; N2's p orbital along the axis of Vzz holds 1.64 electrons, and the two across it 1.23 each on average. These counts move charge from anions to cations, so they compare only between sites with like neighbours, and to about 0.03 electron. In our tests such counts followed large changes of a gradient, but not always those of about 10%.", "Where the asymmetry is near 1, Vzz's sign and axis say little.", "The remaining notes are on the crystal's structure and ground state.", "The crystal's relaxation moved far from the starting structure.", "Its volume ends 5% smaller than in the measured structure from which it began. The calculation leaves out thermal and zero-point expansion."]}, "run_times": {"this_property": ["r²SCAN+rVV10 single point with electric field gradients (70 atoms, 80 k-points): 50 s on 16 vCPUs (AMD EPYC).", "r²SCAN+rVV10 single point (70 atoms, 80 k-points): 46 s on 16 vCPUs (AMD EPYC).", "Together these used 26 vCPU-minutes."]}}